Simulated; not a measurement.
{"step": "CH3C(CH)CH* → CH3CCH* + CH*", "face": "Mo₃Si(110)", "about": "Part of a network of reactions for the thermal atomic layer deposition of Mo3Si on itself. The slab was cut from the crystal at rev-vdW-DF2's lattice (a = 4.891 Å), and is 6.7 Å thick, with its lowest 44% of atoms held and Si outermost. In rev-vdW-DF2 it had the lowest surface energy of 15 endings of 5 low-index faces that aren't polar, each in its smallest cell, at chemical potentials midway between those of the film's equilibria with its two neighbouring solids. In rev-vdW-DF2's tests of this slab with Cl, CO and an adatom, a finer k-mesh than the energies' moved an energy of adsorption by up to 0.008 eV (0.5%), a wider cell (where the site was the same) by 0.005 eV (0.3%), and more held layers by 0.05 eV (3.1%), where the percentages are of those energies' mean size.", "method": "Plane-wave PAW DFT in our DFT code. rev-vdW-DF2 made the structures and vibrations, from starts that learned potentials proposed, and r²SCAN+rVV10, optB88-vdW and RPBE are single points on those structures. optB88-vdW is close kin to rev-vdW-DF2, so their agreement shows little, and RPBE has no dispersion, so it binds large fragments too weakly. A star marks what is adsorbed. Each fragment is alone in its cell on a clean face, where a film that grows is crowded and rough. Energies are electronic, with no zero-point energy unless they say so. The slab is Mo48Si24, with its lowest 32 atoms held, in a cell of 1.35 nm² by 25 Å, with a dipole correction. Its k-mesh is 2×2 shifted for structures and 3×3 shifted for energies, which are extrapolated from a Gaussian smearing of 0.2 eV. Each energy had a search for lower electronic states. rev-vdW-DF2's also tested for a magnet, and the other methods have spin only where it found one. Wavenumbers are with the slab held still, so by the reduced mass the stretch of a bond to one of its atoms is too low, by up to about half where that atom is much the lighter. Reactants and products are each at their lowest found, and apart, from runs that aren't among those timed here. Atoms count as bonded within 1.22 times the sum of their covalent radii plus 0.1 Å, and hollows of different stacking aren't told apart.", "search": "The learned potential PET-MAD began 18 scans and 40 guesses with the bonds half made, and refined the lowest, which it also tried at 24 other places. Another learned potential climbed from 32 copies of the lowest tops. DFT tried 1 of the lowest paths, and a lower one may exist. Moves between sites and conformers are taken to be faster than the step. One calculator jumped between all these structures, which is the likely cause of any warning on its trajectory's energy.", "known_errors": ["Against 15 barriers of small molecules on Ru, Rh, Ir and NiAl, derived from measurements (three are those of functionals that match molecular beams, one of them RPBE), the mean absolute error was 0.41 eV (46% of the mean size) in rev-vdW-DF2, 0.50 (55%) in r²SCAN+rVV10, 0.35 (39%) in optB88-vdW and 0.16 (18%) in RPBE. On average rev-vdW-DF2 put the 7 from the gas 0.56 eV (77%) too low, the 5 splittings on the surface 0.29 eV (31%) too low and the 3 recombinations 0.28 eV (22%) too high. In rev-vdW-DF2, 29 differences between them of over 0.2 eV (0.87 on average) were 58% off, and 86% had the right sign. So rev-vdW-DF2 missed our pass mark (0.2 eV and 25%, with differences under 50% off and 85% right in sign). RPBE met it. Trends between faces are barely tested. No measured case had a halogen, a precursor or a large ligand, or was on Mo or a silicide.", "A random 162 steps were searched again on PET-MAD alone, about three times as hard and from another seed. In rev-vdW-DF2 its top was over 0.1 eV lower (about 14% of a typical barrier) in 24, and that much higher in 11. Only 10 of the lower ones were converged saddles that lead to the products, and those were at most 0.5 eV lower.", "As a test of the program alone, VASP made r²SCAN+rVV10 single points on the same structures for 1099 steps of smaller fragments without spin. Its barriers differed from our DFT code's by a mean 0.004 eV (0.6% of their mean size), and by at most 0.03."], "outcome": "The top is a saddle that was converged on DFT's forces, with a negative curvature along its mode. DFT relaxations from its two sides gave the structures before and after it. Those could stop at 0.05 eV/Å, so either may be a shelf and no true minimum.", "top_above_the_reactants_eV": {"rev-vdW-DF2": 1.07, "r²SCAN+rVV10": 1.17, "optB88-vdW": 1.12, "RPBE": 1.26, "range": "0.19 eV, 16% of their mean size (0.10 eV without RPBE)"}, "reaction_energy_eV": {"rev-vdW-DF2": 0.7, "r²SCAN+rVV10": 0.81, "optB88-vdW": 0.75, "RPBE": 0.82, "range": "0.12 eV, 16% of their mean size (0.11 eV without RPBE)", "signs": "agree"}, "rates": {"about": "By transition-state theory, at kT/h over the highest in free energy of the top and the two sides, with no tunnelling, diffusion or count of equivalent paths. Where two fragments meet, a constant is per site, and is to be multiplied by both coverages. The adsorbate's atoms vibrate harmonically on a rigid slab, with imaginary modes and those under 50 cm⁻¹ raised to that, which understates the entropy of what is loosely bound.", "°C": [200, 300, 400], "forward": {"rev-vdW-DF2_zero_point_change_to_the_top_eV": -0.09, "rev-vdW-DF2_prefactor_over_the_top_at_300_°C_per_s": "1.1e+12", "log10_rate_constant_per_s": {"rev-vdW-DF2": [1.6, 3.5, 4.8], "r²SCAN+rVV10": [0.5, 2.5, 4.0], "optB88-vdW": [1.0, 3.0, 4.4], "RPBE": [-0.5, 1.8, 3.3], "range": [2.1, 1.7, 1.5], "range_without_RPBE": [1.1, 1.0, 0.8]}}, "backward": {"rev-vdW-DF2_zero_point_change_to_the_top_eV": 0.01, "rev-vdW-DF2_prefactor_over_the_top_at_300_°C_per_s": "2.2e+12", "log10_rate_constant_per_s": {"rev-vdW-DF2": [8.4, 9.1, 9.6], "r²SCAN+rVV10": [8.4, 9.1, 9.5], "optB88-vdW": [8.3, 9.0, 9.5], "RPBE": [7.5, 8.4, 8.9], "range": [0.9, 0.7, 0.7], "range_without_RPBE": [0.1, 0.1, 0.1]}}}, "in_rev-vdW-DF2": {"apart": {"CH3C(CH)CH*": "C to 1 Mo and 1 Si (×2)", "CH*": "C to 2 Mo and 1 Si", "CH3CCH*": "C to 2 Mo; C to 1 Mo and 1 Si"}, "along_the_path": {"before": {"eV_against_the_top_on_the_structures_mesh": -0.65, "parting_C1–C3_Å": 1.46, "bonded": "C to 2 Mo and 1 Si (×2); C to 1 Mo"}, "top": {"eV_against_the_top_on_the_structures_mesh": 0.0, "parting_C1–C3_Å": 1.92, "bonded": "C to 2 Mo and 1 Si; C to 1 Mo; C to 1 Mo and 1 Si"}, "after": {"eV_against_the_top_on_the_structures_mesh": -0.35, "parting_C1–C3_Å": 2.69, "bonded": "C to 2 Mo and 1 Si; C to 2 Mo; C to 1 Mo and 1 Si"}}, "at_the_top": {"bonds_to_the_slab_Å": {"C1–Si(s)": [1.92], "C1–Mo(s)": [2.22, 2.22], "C3–Mo(s)": [2.1], "C4–Si(s)": [1.87], "C4–Mo(s)": [2.31]}, "own_bonds_Å": {"C1–H2": 1.09, "C1–C3": 1.92, "C3–C4": 1.45, "C4–H5": 1.1, "C3–C6": 1.51, "C6–H7": 1.1, "C6–H8": 1.1, "C6–H9": 1.1}, "bader_charge_e": -2.1, "bader_charges_e": {"C1": -1.13, "H2": 0.09, "C3": -0.24, "C4": -0.92, "H5": 0.03, "C6": 0.03, "H7": 0.01, "H8": 0.01, "H9": 0.02}, "work_function_eV": {"clean": 4.7, "with_it": 4.33}, "d_band_centre_of_the_bonded_atoms_when_clean_eV": -0.28, "largest_move_of_a_slab_atom_Å": 0.28, "wavenumbers_cm-1": "348i 161 181 216 279 303 371 420 459 582 631 641 725 871 915 981 1016 1132 1209 1341 1416 1424 2913 2962 2964 3011 3051", "structure_Å": "C1 0.00 0.00 0.99; H2 -0.24 0.06 2.05; C3 1.50 -1.12 1.41; C4 1.18 -2.53 1.31; H5 1.21 -3.15 2.21; C6 2.13 -0.60 2.67; H7 2.30 0.49 2.64; H8 1.52 -0.85 3.56; H9 3.11 -1.09 2.81; Mo(s) -1.50 -0.55 -0.56; Mo(s) 1.61 -0.27 -0.51; Si(s) -0.07 1.67 0.05; Mo(s) 2.34 -3.34 -0.52; Si(s) -0.17 -2.70 0.02"}}, "run_times": ["a search for a fragment's poses with the learned potential PET-MAD (81 atoms): 1,089 s on 16 vCPUs (Intel Xeon).", "a search for a step's saddles with the learned potential PET-MAD (81 atoms): 855 s on 16 vCPUs (AMD EPYC).", "rev-vdW-DF2 search for a saddle and its ends in our DFT code, with the learned potential PET-MAD choosing the steps (81 atoms): 344 s on 16 vCPUs (AMD EPYC).", "rev-vdW-DF2 relaxation of a slab in our DFT code (72 atoms): 31 s on 16 vCPUs (AMD EPYC).", "rev-vdW-DF2 single point on a slab in our DFT code, with a search for lower electronic states, 3 runs (72 to 81 atoms): 15 to 262 s each on 16 vCPUs (AMD EPYC).", "r²SCAN+rVV10 single point on a slab in our DFT code, with a search for lower electronic states, 2 runs (72 to 81 atoms): 108 to 214 s each on 16 vCPUs (AMD EPYC, Intel Xeon).", "optB88-vdW single point on a slab in our DFT code, with a search for lower electronic states, 2 runs (72 to 81 atoms): 43 to 49 s each on 16 vCPUs (AMD EPYC).", "RPBE single point on a slab in our DFT code, with a search for lower electronic states, 2 runs (72 to 81 atoms): 35 to 73 s each on 16 vCPUs (AMD EPYC, Intel Xeon).", "searches for saddles and their ends with a learned potential, and not DFT (81 atoms): 23 s on one shared H100.", "rev-vdW-DF2 force constants of an adsorbate by finite differences in our DFT code, 2 runs (81 atoms): 433 to 1,659 s each on 16 vCPUs (AMD EPYC, Intel Xeon)."]}